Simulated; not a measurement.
{"formula": "BaMoO4", "space_group": "I4_1/a", "property": "the elastic constants, and the bulk, shear and Young's moduli", "method": {"name": "small strains, starting from the crystal as relaxed in r²SCAN+rVV10", "program": "our DFT code", "run_in": "r²SCAN+rVV10", "as_run": ["Our DFT code strained the relaxed crystal, in r²SCAN+rVV10."], "in_general": "The cell is strained slightly along each independent direction, its atoms are relaxed, and the elastic constants are read from the stresses, in the ground state's own method and magnetic order. The moduli are Hill's means for a dense polycrystal at 0 K. They say how a perfect crystal gives at first, and nothing of when it yields or breaks. Our DFT code, VASP or ABINIT gives the forces and stresses, and our own scripts fit the constants to them. Outside our DFT code they also relax the atoms, and they correct VASP's stress for its cutoff."}, "notes": ["Our DFT code strained the relaxed crystal, in r²SCAN+rVV10."], "values": {"bulk_modulus_in_GPa": 68, "shear_modulus_in_GPa": 27, "Young's_modulus_in_GPa": 70}, "structure": {"origin_choice": 2, "cell": {"a": 5.586, "c": 12.656}, "sites": [["Ba", "4a", 0, 0.25, 0.125], ["Mo", "4b", 0, 0.25, 0.625], ["O", "16f", 0.1234, 0.0178, 0.7032]], "relaxed_in": "r²SCAN+rVV10", "starting_structure": "a measured one from the Crystallography Open Database"}, "notes_on_the_results": {"notes": ["Elastic constants in GPa (atoms relaxed under strains of about 1%, x along a and y in the plane of a and b): C₁₁ = 103, C₁₂ = 62.2, C₁₃ = 48.6, C₃₃ = 89.5, C₄₄ = 30.0, C₆₆ = 37.2, C₁₆ = −12.6.", "A polycrystal, by Hill's mean: bulk modulus 67.7 GPa, shear modulus 26.5 GPa, Young's modulus 70.3 GPa, Poisson's ratio 0.33."]}, "run_times": {"this_calculation": ["Our DFT code, r²SCAN+rVV10 relaxation in a fixed cell for the elastic constants, 5 runs (12 atoms, 128 k-points): from 11 s (1 step) to 59 s (6 steps) on 16 vCPUs (AMD EPYC), summing to 3.5 min."]}}